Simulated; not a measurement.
{"formula": "Sr4BiPO", "space_group": "I4mm", "property": "dielectric response", "method": {"name": "r²SCAN perturbation theory for the field, and r²SCAN+rVV10 finite displacements for the vibrations, at 0 K", "program": "dft", "known_error": "In our tests against measurements, in r²SCAN, electronic permittivities of main-group and closed-shell compounds were typically 4% too high (65 crystals), and static ones from 20 to 40 were 16% off (20, mostly measured at room temperature)."}, "notes": ["In our tests on crystals that have gaps under 1.5 eV and no Pb or Bi, the electronic permittivity was up to 40% off.", "The indices and the reflectance, at normal incidence, hold well below the gap and above the vibrations, and the polarisability is by Clausius and Mossotti's relation. A single permittivity is a mean over directions, and the single index and the reflectance follow from the mean electronic permittivity. The principal indices are listed lowest first, and the birefringence is their spread.", "Tensors have x along a and y in the plane of a and b, and a Born tensor is that of the atom at its site's listed position, with a row for each direction of the field. An element's sites are numbered in the structure's order.", "The listed frequencies are harmonic, at Γ and transverse, with each degenerate set given once. Stability away from Γ wasn't calculated.", "The static permittivity is for a cell that keeps its shape, so it leaves out any part from a piezoelectric strain.", "The remaining notes are on the crystal's structure and ground state.", "Without spin–orbit coupling, the gap in r²SCAN+rVV10 of a compound of Pb, Bi or Po can be far wider than the real one, as it is in PbTe and Bi₂Te₃.", "With spin–orbit coupling a gap in r²SCAN+rVV10 is usually too narrow, so it needn't be nearer the real one than the gap without."], "caution": "Some of these results are doubtful; see the notes after them.", "structure": {"cell": {"a": 4.863, "c": 17.161}, "sites": [["Sr", "2a", 0, 0, 0], ["Sr", "2a", 0, 0, 0.3554], ["Sr", "4b", 0, 0.5, 0.1578], ["Bi", "2a", 0, 0, 0.8043], ["P", "2a", 0, 0, 0.5336], ["O", "2a", 0, 0, 0.142]], "relaxed_in": "r²SCAN+rVV10", "starting_structure": "a calculated one from the Alexandria database"}, "values": {"static_permittivity": 20.7, "electronic_permittivity": 7.16, "ionic_permittivity": 13.6, "refractive_index": 2.68, "principal_refractive_indices": [2.614, 2.707, 2.707], "birefringence": 0.094, "reflectance_below_the_gap": 0.208, "electronic_polarisability_Å3_per_formula_unit": 32.6, "static_permittivity_tensor": [[24.3, 0, 0], [0, 24.3, 0], [0, 0, 13.7]], "electronic_permittivity_tensor": [[7.33, 0, 0], [0, 7.33, 0], [0, 0, 6.83]], "born_charges_e": [{"site": "Sr1", "mean": 2.43, "tensor": [[2.36, 0, 0], [0, 2.36, 0], [0, 0, 2.58]]}, {"site": "Sr2", "mean": 2.19, "tensor": [[2.34, 0, 0], [0, 2.34, 0], [0, 0, 1.9]]}, {"site": "Sr3", "mean": 2.33, "tensor": [[2.62, 0, 0], [0, 2.09, 0], [0, 0, 2.27]]}, {"site": "Bi", "mean": -2.86, "tensor": [[-2.96, 0, 0], [0, -2.96, 0], [0, 0, -2.64]]}, {"site": "P", "mean": -3.34, "tensor": [[-3.2, 0, 0], [0, -3.2, 0], [0, 0, -3.62]]}, {"site": "O", "mean": -3.08, "tensor": [[-3.24, 0, 0], [0, -3.24, 0], [0, 0, -2.76]]}], "infrared_active_frequencies_cm-1": [60, 72, 97, 98, 109, 137, 165, 173, 224, 303, 331], "permittivity_that_each_adds": [5.04, 0.4, 0.35, 0.8, 0.14, 4.64, 0.0, 0.03, 0.87, 0.44, 0.88], "other_optical_frequencies_cm-1": [84], "highest_polar_longitudinal_frequency_cm-1": 366}, "ground_state": {"method": "r²SCAN+rVV10", "program": "dft", "energy_above_hull_meV_per_atom": 3, "magnetic_order": "none"}, "notes_on_the_results": {"notes": ["The least direct gap is only 1.43 eV in r²SCAN+rVV10, whose gaps are usually too narrow, and spin–orbit coupling is left out, so the electronic permittivity and the figures that follow from it may be far off.", "Of the 13.6 that the ions add to the mean permittivity, 5.04 comes from the vibration at 60 cm⁻¹ (kinetic energy 70% Sr and 30% Bi) and 4.64 from that at 137 cm⁻¹ (70% P and 29% Sr). The polar vibrations' mean frequency, weighted by what each adds and taken over inverse squares, is 85 cm⁻¹.", "The lowest optical vibration's kinetic energy is 70% Sr and 30% Bi, and the highest one's 89% O."]}, "run_times": {"this_property": ["r²SCAN+rVV10 finite-difference Γ-point phonons with their ground state (7 atoms, 147 k-points): 52 s on 16 vCPUs (AMD EPYC).", "r²SCAN DFPT permittivity and Born charges with their ground state (7 atoms, 147 k-points, 1,176-point k-mesh for the density and further k-points of its own for the field's response): 52 s on 16 vCPUs (AMD EPYC).", "Together these used 28 vCPU-minutes."]}}